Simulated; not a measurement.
{"formula": "NaSb", "space_group": "P2_1/c", "property": "a U for most anions' p and metals' d shells, and the gap", "method": {"name": "ACBN0, starting from the crystal as relaxed in r²SCAN+rVV10", "program": "Octopus 16.4; Quantum ESPRESSO 7.5", "run_in": "PBEsol+U by ACBN0", "as_run": ["Octopus calculated a U, less its J, for each shell below, from its own orbitals and occupations by ACBN0, self-consistently in PBEsol, without spin or spin–orbit coupling and with no atom moved."], "by_quantity": ["band gap: PBEsol with ACBN0's U's; with no U on a p shell"], "in_general": "ACBN0 gives most anions' p shells and most metals' filled or filling d shells a U, from their Hartree–Fock energy, self-consistently in PBEsol without spin–orbit coupling. Its orbitals aren't orthogonalised, which can change gaps by 1 eV. A magnet starts from its ground state's order, and its orbitals' states aren't searched. On 67 crystals, four magnetic, our tests missed measured gaps by 0.5 eV on average, and by up to 2.4. Octopus calculates the U's and the bands, and Quantum ESPRESSO checks the gap with the same U's. Our own scripts read the gaps from them."}, "notes": ["Octopus calculated a U, less its J, for each shell below, from its own orbitals and occupations by ACBN0, self-consistently in PBEsol, without spin or spin–orbit coupling and with no atom moved.", "The band edges were sought on the k-mesh, and at the ground state's own edges and nearest valleys.", "No p shell gets a U in this crystal, so a gap between s and p bands stays about as narrow as in plain PBEsol."], "values": {"band_gap_by_ACBN0_in_eV": "0.36 (with no U on a p shell)", "mean_U_of_the_most_electronegative_anion's_p_shell_by_ACBN0_in_eV": null}, "structure": {"cell": {"a": 6.731, "b": 6.299, "c": 12.37, "beta": 117.12}, "sites": [["Na", "4e", 0.23, 0.0999, 0.3263], ["Na", "4e", 0.233, 0.6625, 0.5404], ["Sb", "4e", 0.2911, 0.1617, 0.6036], ["Sb", "4e", 0.3049, 0.598, 0.2966]], "relaxed_in": "r²SCAN+rVV10", "starting_structure": "a measured one from the Crystallography Open Database"}, "notes_on_the_results": {"notes": ["Hubbard U: Sb1 4d 18.31 and Sb2 4d 18.25 eV. No other shell gets one. A state counts towards a U by its share on that shell, so the U is smaller, often by half, where the shell's band mixes with another.", "Band gap: those U's give 0.36 eV (Quantum ESPRESSO, which checks it, gives 0.36 eV). It is indirect, and the least direct one is 0.58 eV. In plain PBEsol, on the same structure, the gap is 0.36 eV."]}, "run_times": {"this_calculation": ["Octopus, PBEsol ACBN0 self-consistent DFT+U ground state with a second run without U (16 atoms, 16 k-points, 38×40×66 real-space grid): 26 min on 16 vCPUs (AMD EPYC)."]}}